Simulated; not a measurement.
{"material": "amorphous C₅₆H₂₈Si₁₁O₅ at 1.690 g/cm³", "family": "covalent amorphous films", "design": {"base": "C", "second": "O", "second_percent": 5, "third": "H", "third_percent": 28, "fourth": "Si", "fourth_percent": 11, "packing": 65}, "nominal_atomic_percent": {"C": 56.0, "H": 28.0, "O": 5.0, "Si": 11.0}, "method": "One cell of this glass, which learned potentials quenched from the melt and DFT then relaxed. One cell's values scatter about the glass's. Springs hindered gas molecules from forming while it was hot, and O from bonding to C or H. The density is an input. So fast a quench leaves far more dangling bonds than a real film has, and the composition may really crystallise or unmix. VASP then calculated the cells in r²SCAN+rVV10 at one k-point, without spin. A cell counts as relaxed if no force is over 0.15 eV/Å. A learned potential proposes how the ions follow a strain or a field, and directions in which it slides are pinned. That can leave one cell's modulus a fifth too high. The moduli are Voigt's averages, an upper bound. Neighbours are counted within 0.4 Å of the sum of their covalent radii but not across four-membered rings, and their means are over the atoms other than hydrogen. The mean bond length averages each kind of bond's median, and leaves out bonds to hydrogen. The formation energy is from the elements' crystals and molecules, whose runs had their own cutoff and k-meshes, with no correction. The electrons' responses are plain r²SCAN's. The spectrum is of independent electrons on a finer mesh, with the empty bands raised by HSE06's shift. The index is at 633 nm, from ε∞ in a finite field, with that spectrum's dispersion. A defect's absorption can pull a cell's index below √ε∞.", "check_against_measurements": {"summary": "Against measurements on deposited films, at their measured densities, this method's mean error, and its root-mean-square error in a change, were: Young's modulus 15% high and 31% (9 cases, and 4 with no value); index 31% high and 76% (10 cases, and 7 with no value); dielectric constant κ 4% low and 23% (13 cases, and 1 with no value). Over amorphous materials of all sorts, they were 1% high and 2% for 50 bond lengths, and 1% high and 13% for 53 coordination numbers. The index did no better than predicting no change. No formation energy or thermal conductivity was compared.", "properties": {"Young's modulus": {"bar": "missed, with an error in a change of 31%, against a bar of 22% and 143% for predicting no change", "least_change_taken_as_resolved": "37%"}, "dielectric constant κ": {"bar": "missed, with an error in a change of 23%, against a bar of 15% and 40% for predicting no change", "least_change_taken_as_resolved": "27%"}, "mean bond length": {"bar": "missed, with an error in a change of 2.7% among films, against a bar of 2% and 22% for predicting no change", "least_change_taken_as_resolved": "4%"}, "mean coordination number": {"bar": "missed, with an error in a change of 13% (15% among films), against a bar of 10% and 69% for predicting no change", "least_change_taken_as_resolved": "17%"}}, "failed": {"refractive index": "an error in a change of 76%, against a bar of 3.5% and 18% for predicting no change"}}, "atoms_in_the_cell": {"C": 67, "H": 34, "O": 6, "Si": 13}, "density_g_per_cm3": 1.69, "youngs_modulus_gpa": 62.212, "mean_coordination": 3.442, "mean_bond_length_angstrom": 1.633, "formation_energy_ev_per_atom": 0.053, "pressure_gpa": -1.062, "bulk_modulus_gpa": 38.322, "shear_modulus_gpa": 25.301, "failures": [], "structure_from_the_learned_potential": {"cubic_cell_side_angstrom": 10.85, "positions_angstrom": {"C": [[8.295, 4.349, 8.568], [0.957, 9.613, 8.972], [10.19, 0.265, 1.286], [4.71, 2.953, 8.405], [5.296, 5.242, 2.202], [2.429, 5.415, 4.356], [3.981, 2.795, 9.689], [3.324, 8.559, 5.512], [1.201, 10.787, 8.271], [8.473, 1.99, 1.746], [3.821, 6.535, 0.178], [6.918, 4.357, 7.887], [0.764, 1.179, 8.747], [8.391, 0.334, 3.766], [2.638, 4.219, 0.751], [2.707, 5.962, 5.733], [10.639, 3.509, 8.285], [2.411, 6.205, 3.185], [0.422, 3.446, 10.673], [10.3, 2.289, 10.728], [4.626, 7.28, 1.078], [0.319, 9.629, 10.214], [1.378, 5.283, 9.33], [8.271, 10.538, 9.51], [7.078, 8.925, 5.948], [2.024, 5.689, 8.189], [7.878, 0.872, 0.898], [3.984, 2.573, 7.176], [1.438, 3.414, 0.774], [8.739, 10.506, 1.362], [3.777, 4.038, 10.62], [5.721, 9.22, 5.76], [8.219, 10.164, 2.751], [10.361, 8.481, 10.699], [0.216, 1.172, 10.051], [8.046, 1.106, 10.197], [5.765, 5.216, 10.251], [5.643, 6.618, 1.821], [9.963, 1.813, 1.323], [5.371, 2.794, 2.341], [9.17, 3.041, 8.53], [4.815, 4.508, 5.841], [4.117, 3.298, 5.896], [8.381, 1.757, 3.287], [6.532, 6.558, 5.897], [0.669, 2.346, 7.758], [7.456, 7.565, 6.064], [6.059, 4.101, 2.252], [0.47, 4.182, 9.47], [4.23, 5.767, 5.74], [6.118, 3.761, 10.129], [4.893, 2.247, 1.21], [7.475, 9.041, 2.967], [8.969, 2.381, 9.95], [4.739, 8.222, 5.67], [2.584, 3.991, 3.975], [2.937, 3.0, 5.051], [0.066, 0.019, 10.806], [1.928, 5.114, 6.82], [2.257, 7.467, 5.865], [8.472, 0.114, 5.161], [5.155, 6.881, 5.733], [4.935, 3.011, 10.806], [4.453, 5.356, 10.5], [1.99, 7.618, 3.11], [5.914, 3.524, 8.637], [8.098, 9.962, 6.022]], "H": [[1.37, 2.641, 1.525], [7.382, 10.294, 8.923], [0.141, 1.925, 6.886], [10.54, 4.234, 7.479], [2.879, 1.957, 4.721], [10.607, 2.287, 2.058], [1.61, 10.724, 7.267], [6.454, 6.046, 10.156], [3.095, 9.46, 6.087], [7.064, 1.423, 9.841], [10.793, 10.754, 2.125], [8.873, 2.386, 7.702], [9.048, 0.899, 5.647], [0.885, 5.165, 6.468], [8.504, 7.335, 6.203], [4.345, 1.307, 1.238], [7.337, 2.019, 3.566], [6.829, 0.673, 1.112], [4.49, 8.353, 1.178], [3.821, 1.488, 7.088], [9.1, 10.569, 8.801], [10.622, 8.188, 0.886], [1.171, 8.655, 8.512], [6.542, 5.365, 8.153], [2.8, 6.436, 8.321], [10.446, 7.593, 10.072], [7.002, 8.976, 3.927], [1.953, 7.62, 6.9], [8.868, 5.225, 8.266], [3.176, 2.074, 9.78], [5.269, 2.277, 3.292], [8.645, 9.964, 6.957], [1.658, 3.667, 3.482], [5.423, 10.259, 5.662]], "O": [[1.115, 9.606, 4.457], [9.917, 4.745, 4.109], [7.687, 3.842, 5.162], [10.31, 7.296, 4.552], [8.434, 6.505, 2.628], [7.638, 7.988, 0.402]], "Si": [[0.957, 8.0, 4.595], [8.645, 9.244, 0.013], [0.896, 6.645, 1.978], [9.88, 6.233, 3.356], [8.684, 3.648, 3.883], [7.879, 3.889, 1.796], [6.655, 4.703, 6.096], [2.059, 5.948, 0.113], [7.28, 7.522, 1.956], [2.746, 9.379, 3.687], [3.431, 4.83, 2.376], [7.976, 3.909, 10.383], [2.188, 3.204, 6.839]]}}, "structure_relaxed_by_dft": {"cubic_cell_side_angstrom": 10.85, "positions_angstrom": {"C": [[8.263, 4.343, 8.611], [0.897, 9.611, 8.951], [10.195, 0.282, 1.29], [4.704, 2.854, 8.413], [5.255, 5.207, 2.274], [2.407, 5.409, 4.371], [3.967, 2.64, 9.699], [3.405, 8.561, 5.473], [1.149, 10.784, 8.242], [8.515, 2.037, 1.744], [3.723, 6.403, 0.251], [6.884, 4.306, 7.928], [0.755, 1.186, 8.737], [8.363, 0.393, 3.792], [2.661, 3.987, 0.857], [2.773, 5.961, 5.72], [10.616, 3.525, 8.25], [2.372, 6.203, 3.204], [0.386, 3.521, 10.619], [10.329, 2.311, 10.721], [4.67, 7.211, 1.04], [0.288, 9.636, 10.212], [1.422, 5.31, 9.312], [8.243, 10.549, 9.501], [7.226, 8.835, 5.889], [2.109, 5.689, 8.201], [7.891, 0.913, 0.893], [4.003, 2.51, 7.159], [1.307, 3.774, 0.868], [8.73, 10.542, 1.374], [3.698, 3.888, 10.636], [5.839, 9.163, 5.69], [8.146, 10.222, 2.748], [10.322, 8.504, 10.718], [0.249, 1.187, 10.06], [8.056, 1.124, 10.189], [5.662, 5.132, 10.234], [5.586, 6.615, 1.891], [10.003, 1.837, 1.324], [5.342, 2.761, 2.382], [9.164, 3.053, 8.536], [4.851, 4.451, 5.807], [4.126, 3.269, 5.879], [8.377, 1.819, 3.282], [6.597, 6.477, 5.906], [0.658, 2.36, 7.751], [7.531, 7.447, 6.113], [6.019, 4.078, 2.264], [0.485, 4.185, 9.43], [4.293, 5.756, 5.676], [6.075, 3.681, 10.158], [4.875, 2.178, 1.264], [7.311, 9.162, 2.937], [8.989, 2.379, 9.95], [4.833, 8.207, 5.633], [2.52, 3.982, 4.02], [2.878, 2.995, 5.084], [0.075, 0.029, 10.815], [2.007, 5.116, 6.828], [2.344, 7.475, 5.869], [8.469, 0.122, 5.138], [5.209, 6.832, 5.687], [4.896, 2.907, 10.831], [4.353, 5.229, 10.49], [2.039, 7.658, 3.112], [5.895, 3.446, 8.669], [8.301, 9.732, 5.838]], "H": [[0.832, 3.841, 1.849], [7.34, 10.319, 8.926], [0.15, 1.94, 6.864], [10.506, 4.241, 7.432], [2.864, 1.953, 4.733], [10.683, 2.274, 2.058], [1.53, 10.709, 7.224], [6.335, 5.979, 10.148], [3.203, 9.446, 6.094], [7.077, 1.449, 9.822], [10.791, 10.762, 2.134], [8.844, 2.399, 7.712], [8.934, 0.93, 5.717], [0.958, 5.205, 6.5], [8.565, 7.191, 6.332], [4.368, 1.213, 1.318], [7.314, 2.075, 3.494], [6.838, 0.737, 1.12], [4.724, 8.285, 0.852], [3.851, 1.42, 7.048], [9.064, 10.543, 8.775], [10.542, 8.248, 0.923], [1.067, 8.65, 8.472], [6.482, 5.31, 8.168], [2.874, 6.458, 8.331], [10.377, 7.599, 10.107], [6.704, 9.192, 3.826], [2.063, 7.621, 6.914], [8.813, 5.237, 8.306], [3.21, 1.861, 9.779], [5.278, 2.239, 3.338], [9.18, 9.421, 6.412], [1.597, 3.654, 3.526], [5.574, 10.214, 5.587]], "O": [[1.176, 9.654, 4.466], [9.916, 4.789, 4.06], [7.747, 3.819, 5.213], [10.372, 7.325, 4.559], [8.434, 6.629, 2.687], [7.61, 7.997, 0.437]], "Si": [[1.02, 8.037, 4.617], [8.597, 9.265, 0.023], [0.936, 6.724, 1.996], [9.89, 6.301, 3.353], [8.692, 3.663, 3.893], [7.849, 3.908, 1.806], [6.666, 4.635, 6.134], [1.972, 6.251, 10.847], [7.221, 7.586, 2.007], [2.817, 9.416, 3.701], [3.398, 4.793, 2.426], [7.944, 3.874, 10.414], [2.205, 3.193, 6.856]]}}, "run_times": ["melt and quenches on learned NEPs in LAMMPS, and an anneal on PET-MAD-S 1.6, 6 runs (120 to 123 atoms): 3,406 to 7,183 s each on 4 vCPUs (AMD EPYC, Intel Xeon).", "r²SCAN+rVV10 relaxation in VASP, 5 runs (120 to 123 atoms): 306 to 1,178 s each on 16 vCPUs (AMD EPYC, Intel Xeon).", "r²SCAN response to a field in VASP, 4 runs (121 to 123 atoms): 1,753 to 2,627 s each on 16 vCPUs (AMD EPYC).", "a step, with no result, 4 runs: 9,788 to 16,373 s each on 16 vCPUs (AMD EPYC).", "r²SCAN+rVV10 elastic constants in VASP, 5 runs (120 to 123 atoms): 769 to 1,408 s each on 16 vCPUs (AMD EPYC, Intel Xeon).", "HSE06 levels in VASP, 4 runs (121 to 123 atoms): 82 to 134 s each on 16 vCPUs (AMD EPYC, Intel Xeon).", "r²SCAN optical spectrum in VASP, 4 runs (121 to 123 atoms): 475 to 748 s each on 16 vCPUs (AMD EPYC, Intel Xeon).", "r²SCAN+rVV10 force constants in VASP, with no result: 473 s on 16 vCPUs (Intel Xeon).", "r²SCAN+rVV10 force constants in VASP (123 atoms): 796 s on 16 vCPUs (AMD EPYC)."]}